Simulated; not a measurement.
{"material": "amorphous Al₆₆Sc₃₄ oxide", "family": "amorphous high-κ oxides", "design": {"base": "Al", "second": "Sc", "second_percent": 34, "third": null, "third_percent": 0, "fourth": null, "fourth_percent": 0, "nitrogen": 0}, "nominal_atomic_percent": {"Al": 26.4, "O": 60.0, "Sc": 13.6}, "method": "One cell of this glass, which learned potentials quenched from the melt and DFT then relaxed. One cell's values scatter about the glass's. Springs kept the hot anions from pairing. So fast a quench leaves more disorder than a real glass has, and the composition may really crystallise or unmix. VASP then calculated the cells in r²SCAN+rVV10 at one k-point, without spin. A cell counts as relaxed if no force is over 0.15 eV/Å. A learned potential proposes how the ions follow a strain or a field, and directions in which it slides are pinned. That can leave one cell's modulus a fifth too high. The moduli are Voigt's averages, an upper bound. Neighbours are counted within 1.32 times the cation's usual distance to its three nearest anions, and their means are over the cations. The mean bond length averages each kind of bond's median. The formation energy is from the elements' crystals and molecules, whose runs had their own cutoff and k-meshes, with no correction. The electrons' responses are plain r²SCAN's. The spectrum is of independent electrons on a finer mesh, with the empty bands raised by HSE06's shift. Tauc's line is fitted where α is 30,000 to 200,000 per cm, and no gap is given where it ends well below the cells' lowest transitions. The index is at 633 nm, from ε∞ in a finite field, with that spectrum's dispersion.", "check_against_measurements": {"summary": "Against measurements on dense films and bulk glasses of oxides and oxynitrides, this method's mean error, and its root-mean-square error in a change, were: density 1% low and 5% (45 cases); Young's modulus 18% low and 21% (29 cases); index 1% high and 3% (34 cases); dielectric constant κ 3% low and 37% (76 cases); Tauc gap 13% low and 23% (31 cases, and 1 with no value). Over amorphous materials of all sorts, they were 1% high and 2% for 50 bond lengths, and 1% high and 13% for 53 coordination numbers. No formation energy or thermal conductivity was compared.", "properties": {"density": {"bar": "met", "least_change_taken_as_resolved": "12%"}, "Young's modulus": {"bar": "missed, with an error in a change of 21% (23% among films), against a bar of 11% and 64% for predicting no change", "least_change_taken_as_resolved": "26%"}, "refractive index": {"bar": "missed, with an error in a change of 4.1% among films, against a bar of 3.5% and 19% for predicting no change", "least_change_taken_as_resolved": "7%"}, "dielectric constant κ": {"bar": "missed, with an error in a change of 37% (45% among films), against a bar of 15% and 90% for predicting no change", "least_change_taken_as_resolved": "57%"}, "Tauc gap": {"bar": "missed, with an error in a change of 23%, against a bar of 9% and 39% for predicting no change", "least_change_taken_as_resolved": "26%"}, "mean bond length": {"bar": "missed, with an error in a change of 2.7% among films, against a bar of 2% and 22% for predicting no change", "least_change_taken_as_resolved": "4%"}, "mean coordination number": {"bar": "missed, with an error in a change of 13% (15% among films), against a bar of 10% and 69% for predicting no change", "least_change_taken_as_resolved": "17%"}}}, "atoms_in_the_cell": {"Al": 27, "O": 60, "Sc": 13}, "density_g_per_cm3": 3.378, "youngs_modulus_gpa": 153.946, "mean_coordination": 4.95, "mean_bond_length_angstrom": 1.914, "formation_energy_ev_per_atom": -3.426, "static_dielectric_constant": 10.895, "refractive_index": 1.817, "tauc_gap_ev": 5.981, "bulk_modulus_gpa": 134.17, "shear_modulus_gpa": 58.813, "electronic_dielectric_constant": 3.233, "hse06_gap_between_levels_at_gamma_ev": 5.661, "failures": [], "structure_from_the_learned_potential": {"cubic_cell_side_angstrom": 10.378, "positions_angstrom": {"Al": [[9.884, 3.111, 0.006], [7.59, 2.573, 3.431], [6.986, 0.23, 5.653], [7.922, 7.28, 8.665], [2.494, 5.6, 9.687], [10.23, 6.05, 9.474], [0.159, 0.645, 8.204], [9.337, 9.148, 0.191], [4.546, 3.599, 7.606], [0.459, 6.682, 4.236], [9.409, 8.734, 6.221], [2.378, 8.463, 9.041], [5.829, 5.782, 5.84], [3.708, 10.192, 4.431], [2.331, 8.267, 5.647], [2.93, 2.92, 5.032], [8.877, 5.527, 6.754], [6.322, 9.434, 1.74], [0.752, 3.313, 7.52], [7.416, 0.097, 8.784], [1.787, 9.185, 1.928], [4.647, 2.006, 2.722], [3.838, 7.65, 0.92], [6.904, 2.117, 0.606], [3.801, 3.258, 10.377], [5.597, 8.201, 4.701], [9.721, 0.918, 2.037]], "O": [[8.008, 1.644, 1.981], [1.467, 9.947, 8.632], [3.313, 4.123, 3.671], [3.66, 7.052, 9.601], [5.729, 7.473, 6.348], [2.168, 10.104, 3.357], [0.75, 5.072, 3.196], [9.134, 0.035, 9.326], [5.612, 3.453, 0.462], [4.499, 6.181, 1.698], [8.878, 7.361, 7.142], [9.981, 5.761, 5.441], [9.503, 3.596, 6.702], [2.395, 7.518, 2.18], [1.236, 1.637, 6.957], [8.76, 5.43, 8.571], [5.432, 9.999, 5.135], [2.528, 4.446, 0.653], [7.193, 0.906, 7.272], [5.259, 8.68, 0.622], [5.398, 0.557, 2.021], [0.212, 2.319, 1.433], [8.062, 9.425, 1.393], [0.466, 8.4, 5.142], [3.666, 4.425, 8.881], [4.051, 9.574, 8.584], [9.653, 0.292, 3.66], [6.399, 6.388, 8.892], [3.734, 1.834, 9.266], [9.603, 7.192, 3.024], [5.519, 6.174, 4.14], [5.981, 3.136, 3.041], [1.73, 3.968, 6.063], [3.83, 2.394, 6.568], [7.978, 9.166, 5.27], [7.323, 4.934, 6.105], [9.871, 10.323, 6.696], [0.198, 2.378, 8.969], [3.809, 8.293, 4.416], [7.469, 5.427, 1.247], [9.153, 7.525, 9.947], [0.186, 9.769, 1.322], [2.111, 6.553, 5.0], [6.391, 0.745, 10.033], [8.711, 3.905, 3.488], [7.017, 8.812, 8.565], [6.218, 3.473, 8.07], [10.141, 4.831, 0.406], [3.429, 2.22, 1.473], [3.866, 1.568, 4.189], [2.797, 9.247, 0.466], [1.297, 7.044, 9.727], [1.138, 4.988, 8.373], [8.157, 2.985, 10.094], [1.283, 2.364, 4.179], [4.395, 5.005, 6.464], [6.561, 8.507, 3.216], [7.445, 1.813, 4.979], [2.567, 7.647, 7.308], [2.614, 10.04, 5.87]], "Sc": [[5.929, 5.077, 2.359], [4.327, 0.228, 0.038], [5.187, 7.9, 8.314], [0.827, 0.49, 5.003], [7.577, 2.887, 6.758], [8.603, 8.872, 3.337], [6.954, 4.65, 9.66], [9.265, 5.38, 2.137], [2.494, 5.647, 6.803], [3.431, 6.236, 3.447], [10.364, 3.886, 4.729], [1.877, 3.442, 2.284], [3.027, 0.773, 7.637]]}}, "structure_relaxed_by_dft": {"cubic_cell_side_angstrom": 10.376, "positions_angstrom": {"Al": [[9.886, 3.109, 10.375], [7.593, 2.569, 3.432], [6.993, 0.239, 5.665], [7.921, 7.284, 8.657], [2.487, 5.598, 9.686], [10.222, 6.052, 9.473], [0.16, 0.647, 8.203], [9.333, 9.143, 0.192], [4.545, 3.607, 7.604], [0.465, 6.682, 4.232], [9.412, 8.741, 6.219], [2.371, 8.458, 9.036], [5.832, 5.784, 5.837], [3.715, 10.193, 4.423], [2.335, 8.269, 5.641], [2.938, 2.929, 5.031], [8.886, 5.531, 6.753], [6.317, 9.411, 1.735], [0.758, 3.312, 7.515], [7.408, 0.102, 8.797], [1.785, 9.179, 1.925], [4.645, 1.978, 2.726], [3.837, 7.643, 0.916], [6.915, 2.133, 0.596], [3.798, 3.262, 10.375], [5.605, 8.217, 4.709], [9.714, 0.913, 2.03]], "O": [[8.003, 1.644, 1.974], [1.471, 9.947, 8.629], [3.316, 4.133, 3.672], [3.651, 7.047, 9.596], [5.736, 7.474, 6.345], [2.171, 10.094, 3.355], [0.743, 5.07, 3.2], [9.131, 0.039, 9.331], [5.611, 3.452, 0.458], [4.499, 6.178, 1.689], [8.886, 7.366, 7.139], [10.007, 5.762, 5.454], [9.505, 3.6, 6.7], [2.398, 7.517, 2.183], [1.246, 1.642, 6.951], [8.751, 5.436, 8.569], [5.435, 10.011, 5.143], [2.523, 4.441, 0.655], [7.191, 0.915, 7.285], [5.262, 8.665, 0.601], [5.351, 0.499, 2.055], [0.207, 2.319, 1.432], [8.06, 9.426, 1.393], [0.469, 8.399, 5.143], [3.662, 4.424, 8.881], [4.046, 9.576, 8.583], [9.653, 0.299, 3.658], [6.397, 6.395, 8.897], [3.724, 1.833, 9.27], [9.594, 7.189, 3.034], [5.517, 6.157, 4.134], [5.979, 3.105, 3.03], [1.735, 3.97, 6.06], [3.83, 2.405, 6.568], [7.977, 9.171, 5.271], [7.332, 4.943, 6.101], [9.873, 10.329, 6.693], [0.203, 2.372, 8.963], [3.818, 8.293, 4.421], [7.463, 5.403, 1.254], [9.143, 7.521, 9.95], [0.185, 9.761, 1.322], [2.117, 6.557, 4.993], [6.382, 0.748, 10.052], [8.712, 3.902, 3.488], [7.017, 8.816, 8.561], [6.216, 3.483, 8.071], [10.139, 4.827, 0.401], [3.436, 2.218, 1.472], [3.847, 1.572, 4.193], [2.795, 9.236, 0.462], [1.289, 7.047, 9.72], [1.131, 4.987, 8.37], [8.161, 2.987, 10.072], [1.286, 2.368, 4.181], [4.396, 5.013, 6.464], [6.559, 8.498, 3.218], [7.454, 1.818, 4.986], [2.566, 7.651, 7.303], [2.617, 10.038, 5.863]], "Sc": [[5.914, 5.054, 2.356], [4.317, 0.233, 0.044], [5.182, 7.902, 8.323], [0.833, 0.492, 4.999], [7.578, 2.896, 6.768], [8.599, 8.873, 3.339], [6.954, 4.664, 9.663], [9.265, 5.378, 2.135], [2.489, 5.648, 6.797], [3.444, 6.238, 3.448], [10.363, 3.882, 4.73], [1.877, 3.435, 2.284], [3.028, 0.772, 7.633]]}}, "run_times": ["melt and quench on the learned potential PET-MAD-S 1.6 (with VASP's single points, to correct its pressure), 6 runs (100 atoms): 3,827 to 7,983 s each on 4 vCPUs (AMD EPYC, Intel Xeon).", "r²SCAN+rVV10 relaxation in VASP, 6 runs (100 atoms): 215 to 1,159 s each on 16 vCPUs (AMD EPYC, Intel Xeon).", "r²SCAN response to a field in VASP, 4 runs (100 atoms): 725 to 1,740 s each on 16 vCPUs (AMD EPYC, Intel Xeon).", "r²SCAN+rVV10 force constants in VASP, 4 runs (100 atoms): 479 to 992 s each on 16 vCPUs (AMD EPYC, Intel Xeon).", "r²SCAN+rVV10 elastic constants in VASP, 6 runs (100 atoms): 694 to 1,860 s each on 16 vCPUs (AMD EPYC, Intel Xeon).", "HSE06 levels in VASP, 4 runs (100 atoms): 149 to 238 s each on 16 vCPUs (AMD EPYC, Intel Xeon).", "r²SCAN optical spectrum in VASP, 4 runs (100 atoms): 505 to 707 s each on 16 vCPUs (AMD EPYC, Intel Xeon)."]}